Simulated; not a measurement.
{"property": "capture of carriers at a defect's level", "host": "monoclinic HfO₂", "formula": "HfO2", "space_group": "P2_1/c", "defect": "La on a site of Hf next to Y on a site of Hf", "symbol": "La_Hf–Y_Hf", "level": "(0/-1)", "method": "Every value is calculated by DFT, and not measured, in our plane-wave PAW DFT code. Each is under its method's name: the screened hybrid HSE06; DD-r²SCAN, which is r²SCAN with a share of 1/ε∞ = 0.22 of unscreened exact exchange; the middle-range hybrid HISS; or plain r²SCAN, whose gap is too narrow. The cell has 144 sites, on r²SCAN's lattice, with one mean-value k-point and smooth cutoffs centred on 510 eV (HSE06 and HISS) and 540 eV (DD-r²SCAN and r²SCAN). Each charge's start came from a search of many sites, shapes and spins in r²SCAN and HSE06, on an earlier build. HSE06 relaxed those starts. To find two states that a downhill path joins, one charge's structure is then given the other charge and relaxed. Each method relaxed both states at those spins, and followed each along the line through the minima, with closed shells kept unpolarised. Lower electronic states were searched for at both minima's structures, and not at the other points. The points take a looser SCF tolerance than the default, which moved a test's energy by under 0.2 meV. Where the carrier leaves its orbital on the defect, the difference of the two curves is extended as a straight line. Levels have Kumagai and Oba's correction (Phys. Rev. B 89, 195205), and count from that method's own band edges. The ions beyond the cell are added, as a second vibration that a point charge displaces, to the relaxation energies, Huang–Rhys factors, light, barriers and cross-sections. Cross-sections follow Alkauskas, Yan and Van de Walle (Phys. Rev. B 90, 075202), on each method's anharmonic curves. All take HSE06's electron–phonon coupling with the bands within 26 meV of the edge, uncorrected for the cell's charge, and a point charge's Sommerfeld factor at HSE06's harmonic mean mass. That analysis is by our own code. There is no spin–orbit coupling, dispersion term, vibrational entropy or narrowing of the gap by vibrations.", "lab_check": {"result": "This kind missed most of the marks that were set before it was compared with measurements. Only its levels passed. The figures are HSE06's, mostly for Si, Ge and GaN, and no gate oxide or silicon nitride was checked.", "levels": "Passed in HSE06 and DD-r²SCAN, and missed in the other two. 55 of 57 were found, and missed by 0.13 eV on average (10% of the gap), and by up to 0.67. DD-r²SCAN's missed by 0.13, HISS's by 0.18 and r²SCAN's by 0.28. Differences within a host missed by 0.14 eV, which is 90% of their mean size, though those over 0.2 eV had the right sign in 93% of pairs. The only three in oxides (Ga₂O₃ and ZnO) were all about 0.4 eV too shallow (34 to 71% of their depth). HSE06's gaps of GaN and AlN are 8% too narrow, and the other hybrids' 5 to 16% too wide. Oxides' gaps may be further off.", "relaxation_energies": "Missed. 20 were too large by 0.17 eV on average (53% of the measured mean), as an offset and not a factor, and the other hybrids' were larger still. In GaN about 0.07 eV of that comes from how the measured ones are defined. Changes within a host were good to 28%, and those over 0.1 eV had the right sign in 96% of pairs. Ten phonon energies were 37% too low, largely as they leave out the ions beyond the cell.", "light": "Missed. All 16 energies were too low, by 0.45 eV on average (17%; DD-r²SCAN's missed by 12% and HISS's by 11%) and by up to 1.3 in ZnO, though changes over 0.2 eV within a host all had the right sign. Ten widths in GaN were within 11% on average, but their order was unreliable.", "cross_sections": "Missed badly. 30 of 44 got a value. The 16 that release under three times their relaxation energy were off by a median factor of 10, and by up to 10⁵. The other 14 were off by a median factor of about 6,000, and by up to 10¹⁰ or more, nearly all too low, as were all 7 at attractive centres.", "barriers": "Missed. The cross-sections' own had a value for only 11, which missed by 0.02 eV on average, or as much as their size. Of the 16 classical barriers on the curves, 8 were under 0.1 eV, and the rest were 0.12 to 2.3 eV. So a high barrier or a small cross-section here doesn't show that the real capture is slow."}, "known_error": "A random sample, of 69 levels of 25 defects, was repeated in HSE06 in a cell about twice as large, at one k-point. In gaps over 2 eV the levels moved by 0.3% of the gap on average, the relaxation energies by 1.5% of their mean and the barriers by 5% of theirs. In narrower gaps those were 1.3%, 7% and 27%, the last mostly in a few cases. Cross-sections typically moved under twofold, but at worst by over 10⁵ (in Ge). By the later, fuller set of those repeats, about one in nine distances between the minima, and one in seven Huang–Rhys factors, moved by 10% or more. Searching 26 crossings in all coordinates changed their barriers by about 20% of their mean, and lowered 5 by over 0.1 eV. In a small cell, VASP's HSE06 repeated 172 sums of the two relaxation energies to 0.3% of their mean in the wider gaps, and to 0.5% in the narrower. In one more it ended in another electronic state, and was 55% higher. A barrier that rests on an extended curve is rough. Searching 61 defects again, with three times the random moves, found a lower state at 7 of their 183 stable charges (4%).", "definitions": "Q is the mass-weighted distance along the straight line from the higher charge's minimum (x = 0) to the lower's (x = 1). A charge's relaxation energy is its energy at the other's structure above its own minimum. Its phonon energy is from the cell's curvature along Q about that minimum, and its Huang–Rhys factor counts the phonons in its relaxation. A barrier on the curves is the least classical energy at which the two states meet, with the carrier at its band's edge. Tunnelling or a crossing off the line can make a real activation energy far lower, and a repulsive centre's field adds to it. Marcus's is (released − λ)²/4λ, for the mean relaxation energy λ, where the two are within twofold. A capture is inverted if it releases more than the final charge's relaxation energy. Light's energies are vertical ones, between the level and that band's edge. They're given where they lie in the gap and both charges keep the carrier on the defect, and don't show that it glows. A width is at half height, for a Gaussian. It takes one vibration along the line for all those in the cell, and so is narrower than they would give wherever soft and stiff ones both take part. A cross-section is for direct capture by many phonons alone, into one final structure, and is the coefficient over √(3kT/m), with the density-of-states mass. It leaves out capture through excited or hydrogen-like states, other vibrations, Auger capture and light, so a real one can be far larger. The carrier is taken to be in its band, though many oxides trap holes by themselves. A host's atom between the sites, with an empty site beside it, has sometimes just swung aside by about 1 Å, with its bonds whole. A small v is a vacancy.", "notes_with_values_in_HSE06_unless_they_name_another_method": ["In this host HSE06 traps a hole with no defect, about 0.11 eV from its band's edge. So a defect binds one only by as much as its level is deeper than that.", "Some of these results are doubtful; see the notes after them."], "band_gap_eV": {"HSE06": 5.72, "DD-r²SCAN": 6.58, "HISS": 6.58, "r²SCAN": 4.59}, "level_above_valence_band_eV": {"HSE06": 1.1, "DD-r²SCAN": 1.39, "HISS": 1.68, "r²SCAN": 0.09}, "distance_between_the_minima_u½Å": {"HSE06": 3.98, "DD-r²SCAN": 4.03, "HISS": 4.13, "r²SCAN": 4.29}, "longest_move_of_an_atom_Å": {"HSE06": 0.36, "DD-r²SCAN": 0.37, "HISS": 0.38, "r²SCAN": 0.39}, "part_of_each_relaxation_energy_from_ions_beyond_the_cell_eV": 0.28, "states": [{"charge": 0, "net_spin_μB": 0, "structure_in_HSE06": "One La lies on a 7-fold site of Hf, with 7 O at 2.22 to 2.56 Å. One Y lies 0.33 Å from a 7-fold site of Hf, with 7 O at 2.11 to 2.46 Å. Those two atoms are 3.88 Å apart. Of the host's other atoms, these have drawn together: O–O from 2.53 to 1.47 Å and O–Hf from 3.57 to 2.83 Å.", "relaxation_energy_eV": {"HSE06": 1.9, "DD-r²SCAN": 2.05, "HISS": 2.62, "r²SCAN": 0.7}, "phonon_energy_meV": {"HSE06": 59, "DD-r²SCAN": 57, "HISS": 61, "r²SCAN": 50}, "Huang_Rhys_factor": {"HSE06": 31.0, "DD-r²SCAN": 34.0, "HISS": 42.0, "r²SCAN": 12.0}}, {"charge": -1, "net_spin_μB": 1, "structure_in_HSE06": "One La lies on a 7-fold site of Hf, with 7 O at 2.24 to 2.44 Å. One Y lies on a 7-fold site of Hf, with 7 O at 2.15 to 2.46 Å. Those two atoms are 3.89 Å apart.", "relaxation_energy_eV": {"HSE06": 4.22, "DD-r²SCAN": 4.32, "HISS": 4.64, "r²SCAN": 3.86}, "phonon_energy_meV": {"HSE06": 35, "DD-r²SCAN": 35, "HISS": 35, "r²SCAN": 28}, "Huang_Rhys_factor": {"HSE06": 120.0, "DD-r²SCAN": 120.0, "HISS": 130.0, "r²SCAN": 130.0}}], "electron_capture": {"reaction": "La_Hf–Y_Hf(0) + e⁻ → La_Hf–Y_Hf(-1)", "centre": "neutral", "energy_released_eV": {"HSE06": 4.62, "DD-r²SCAN": 5.19, "HISS": 4.9, "r²SCAN": 4.49}, "barrier_rests_on_an_extended_curve_in": "HSE06, DD-r²SCAN, HISS and r²SCAN", "barrier_on_the_curves_eV": {"HSE06": 0.01, "DD-r²SCAN": 0.05, "HISS": 0.0, "r²SCAN": 0.03}, "Marcus's_barrier_eV": {"HISS": 0.11}, "emitted_light_eV": {"HSE06": 0.4, "DD-r²SCAN": 0.87, "HISS": 0.26, "r²SCAN": 0.63}, "no_cross_section": "No usable electron–phonon coupling was obtained."}, "hole_capture": {"reaction": "La_Hf–Y_Hf(-1) + h⁺ → La_Hf–Y_Hf(0)", "centre": "attractive", "energy_released_eV": {"HSE06": 1.1, "DD-r²SCAN": 1.39, "HISS": 1.68, "r²SCAN": 0.09}, "Marcus's_barrier_eV": {"HISS": 0.26}, "absorbed_light_that_frees_the_carrier_eV": {"HSE06": 5.32, "DD-r²SCAN": 5.71, "HISS": 6.32, "r²SCAN": 3.95}, "doubts_on_the_cross_section": "The coupling along the line is very weak, as it is where symmetry forbids it, so other vibrations, or a band just past the edge, may carry the capture. An attractive centre often captures much faster through its hydrogen-like states.", "direct_multiphonon_cross_section_at_300_K_cm²": {"HSE06": 1.4e-20, "DD-r²SCAN": 5.6e-19, "HISS": 1e-19, "r²SCAN": 3.2e-21}, "its_range_among_the_hybrids_in_decades": 1.6, "in_HSE06": {"coupling_eV_per_u½Å": 0.0006, "coupling_taken_at": "La_Hf–Y_Hf(0)", "Sommerfeld_factor_at_300_K": 15.0, "coefficient_at_300_K_cm³_per_s": 8.9e-14, "cross_section_cm²": {"150 K": 1.1e-22, "450 K": 1.3e-19}, "its_activation_energy_near_300_K_eV": 0.17}}, "agreement_between_methods": {"the_level_lies": {"in the gap's lower half": "HSE06, DD-r²SCAN, HISS and r²SCAN"}, "the_lower_barrier_on_the_curves_is": {"the electron's": "HSE06, DD-r²SCAN, HISS and r²SCAN"}, "the_electron's_capture_is": {"inverted": "HSE06, DD-r²SCAN, HISS and r²SCAN"}, "the_hole's_capture_is": {"not inverted": "HSE06, DD-r²SCAN, HISS and r²SCAN"}, "range_of_λ_among_the_hybrids_as_percent_of_its_mean": 17}, "atoms_in_HSE06": {"orbital_that_takes_the_carrier": "By Löwdin's projections at x = 0.5 and one k-point, which can make like atoms differ, it has 42% on O3 (mostly p) and 39% on O12 (mostly p), and 3% on the half of the atoms that is furthest from the defect.", "bonds_and_near_distances_that_change_most_Å_from_0_to_-1": ["O3–O12 1.468 → 2.130", "Hf2–O12 2.498 → 2.191", "O3–La1 2.563 → 2.297", "O6–La1 3.284 → 3.497", "O3–Hf1 2.835 → 2.996", "O2–Y1 2.146 → 2.220"], "columns": "atom | place at x = 0, in Å from the defect's middle | move to x = 1, in Å | moments at x = 0 and 1, in μB | Bader charges likewise", "nearest_atoms": ["La1 | -1.37 1.35 0.27 | -0.08 0.05 0.02 | 0.00 0.05 | 2.20 2.19", "Y1 | 1.37 -1.35 -0.27 | 0.01 0.12 0.11 | 0.00 0.00 | 2.25 2.25", "O1 | -0.63 -2.04 -0.34 | 0.05 -0.04 -0.02 | 0.00 0.00 | -1.39 -1.39", "O2 | 2.55 -2.76 -1.38 | -0.03 0.04 0.03 | 0.00 0.00 | -1.41 -1.41", "O3 | 0.98 0.50 0.83 | -0.30 0.13 -0.14 | 0.00 0.51 | -0.75 -1.03", "O4 | 2.08 -2.60 1.41 | -0.02 -0.03 -0.01 | 0.00 0.00 | -1.43 -1.42", "O5 | -0.32 3.18 -0.42 | -0.04 0.05 0.01 | 0.00 0.00 | -1.35 -1.35", "O6 | 0.42 -0.27 -1.96 | 0.07 -0.08 -0.07 | 0.00 0.00 | -1.39 -1.38", "O7 | -2.38 -0.08 -1.22 | 0.01 -0.01 -0.01 | 0.00 0.00 | -1.39 -1.40", "O8 | 2.96 0.07 -1.16 | 0.02 0.01 0.00 | 0.00 0.00 | -1.42 -1.42", "O9 | -0.79 2.17 2.42 | 0.01 0.00 0.02 | 0.00 0.01 | -1.35 -1.35", "O10 | -2.73 -0.16 1.57 | -0.02 -0.01 0.01 | 0.00 0.00 | -1.40 -1.40", "O11 | -2.71 2.60 -1.37 | -0.03 0.02 -0.01 | 0.00 0.01 | -1.40 -1.40", "O12 | 2.25 0.14 1.48 | 0.26 -0.10 0.13 | 0.00 0.36 | -0.78 -1.18", "Hf1 | 3.54 1.59 0.28 | -0.03 -0.05 0.04 | 0.00 0.00 | 2.76 2.77", "Hf2 | 3.14 -1.61 3.02 | -0.01 0.06 -0.04 | 0.00 0.02 | 2.75 2.76"]}, "curves_in_HSE06": {"columns": "x | Q in u½Å | the cell's energy in eV above its own minimum, of La_Hf–Y_Hf(0) | of La_Hf–Y_Hf(-1). Brackets mark a point that the curve leaves out, as one charge's electrons are changing their state there or before it, and a dash one that wasn't obtained.", "points": ["-0.48 | -1.93 | 2.664 | –", "-0.38 | -1.52 | 1.449 | –", "-0.27 | -1.08 | 0.629 | –", "-0.19 | -0.74 | 0.267 | (5.023)", "0.00 | 0.00 | 0.000 | 3.939", "0.25 | 0.99 | 0.292 | 1.938", "0.50 | 1.99 | 0.865 | 0.735", "0.75 | 2.98 | 1.358 | 0.159", "1.00 | 3.98 | 1.613 | 0.000", "1.23 | 4.88 | (1.715) | 0.103", "1.56 | 6.21 | (1.894) | 0.543", "1.94 | 7.72 | – | 1.446", "2.25 | 8.94 | – | 2.712"]}, "host_crystal": {"primitive_cell_Å": ["5.1136 0.0000 -0.0068", "0.0000 5.1816 0.0000", "-0.8647 0.0000 5.2237"], "supercell_matrix": [[-1, 2, -1], [1, 2, 1], [2, -1, -1]], "nearest_image_Å": 12.4, "means_over_directions_in_r²SCAN": {"optical_permittivity": 4.55, "static_permittivity": 17.6, "mean_longitudinal_optical_phonon_meV": 83}, "masses_of_one_band_and_valley_in_HSE06": {"electron": {"density_of_states": 1.6, "harmonic_mean": 1.3}, "hole": {"density_of_states": 3.1, "harmonic_mean": 2.7}}}, "notes_on_the_results": {"notes_with_values_in_HSE06_unless_they_name_another_method": ["This La_Hf–Y_Hf(0) lies 0.23 eV above the lowest that was found at that charge, and so is metastable. The level between the two charges' lowest states is at 1.33 eV from the valence band's edge.", "At the other charge's structure La_Hf–Y_Hf(0) has a lower electronic state than the one whose values are given: by 0.64 eV in HSE06 (net spin 2 μB), 0.75 eV in DD-r²SCAN (net spin 2 μB), 0.78 eV in HISS (net spin 2 μB) and 0.37 eV in r²SCAN (net spin 2 μB).", "La_Hf–Y_Hf(-1) is never the lowest charge (a negative U), by at least 0.15 eV: 0 and -2 are equal at 1.18 eV from the valence band's edge.", "In r²SCAN a curve has a hump between the minima, so the straight line is a poor path, and its barriers, phonon energies and cross-sections may be far off."]}, "run_times": ["HSE06 relaxation and search for lower electronic states in our DFT code, 4 runs (144 atoms): 32 to 73 s each on one H100.", "HSE06 in our DFT code: both charges' relaxations, the points of both curves, and the searches for lower electronic states (144 atoms): 254 s on one H100.", "HSE06 relaxation of the perfect supercell, and band edges in the primitive cell, in our DFT code (144 atoms): 19 s on one H200.", "HSE06 electron–phonon couplings with the band edges in our DFT code (144 atoms): 66 s on one H100.", "DD-r²SCAN in our DFT code: both charges' relaxations, the points of both curves, and the searches for lower electronic states (144 atoms): 332 s on one H100.", "DD-r²SCAN relaxation of the perfect supercell, and band edges in the primitive cell, in our DFT code (144 atoms): 17 s on one H200.", "HISS in our DFT code: both charges' relaxations, the points of both curves, and the searches for lower electronic states (144 atoms): 311 s on one H100.", "HISS relaxation of the perfect supercell, and band edges in the primitive cell, in our DFT code (144 atoms): 49 s on one H200.", "r²SCAN in our DFT code: both charges' relaxations, the points of both curves, and the searches for lower electronic states (144 atoms): 1,353 s on 32 vCPUs (Intel Xeon 6975P-C).", "r²SCAN relaxation of the perfect supercell, and band edges in the primitive cell, in our DFT code (144 atoms): 20 s on 32 vCPUs (AMD EPYC)."]}